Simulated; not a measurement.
{"formula": "AgCrUS4", "space_group": "Imma", "property": "plasma frequency and Fermi velocity", "method": {"name": "r²SCAN", "program": "The DFT code and BoltzTraP2 26.3.1", "known_error": "In our tests on 28 metals, its plasma frequencies missed the measured ones by 13% in the median and were mostly too high, most of all in the magnets Fe and FeSn, at 1.7 and 2.6 times the measured."}, "notes": ["BoltzTraP2 interpolated the bands from 298 irreducible k-points. The sums over the Fermi surface are at 300 K, without spin–orbit coupling. The plasma frequency is Drude's, unscreened. All electrons are taken to have one mean free path λ, which isn't calculated. Correlations that make electrons heavier are left out.", "In reality an actinide's 5f bands are much changed by spin–orbit coupling and by correlation, which are left out, so these figures are only a rough guide wherever those bands reach the Fermi level.", "These are the figures of the magnetic order that is given, and can change much with that order.", "The remaining notes are on the crystal's structure and ground state.", "A partly filled 5f shell has several states in r²SCAN, and a calculation can end in one that is up to 0.1 eV per atom above the lowest, with another gap and another ranking of the magnetic orders.", "The ground state's moments on uranium are the spins alone, without the orbital moments that spin–orbit coupling brings. The real moments on uranium, and their order, may be quite different, or they may vanish.", "r²SCAN puts the filled 5f levels of uranium too high and the empty ones too low, which can close a gap, and then makes its magnetic order unreliable.", "r²SCAN can give a metal moments that are too large, or that the real one lacks, and can choose the wrong order."], "caution": "Some of these results are doubtful; see the notes after them.", "values": {"plasma_frequency_eV": 0.33, "rms_fermi_velocity_1e5_m_per_s": 1.38, "resistivity_times_mean_free_path_1e-16_ohm_m2": 710, "lowest_plasma_frequency_eV": 0.26, "highest_plasma_frequency_eV": 0.43, "resistivity_times_mean_free_path_along_best_axis_1e-16_ohm_m2": 409, "resistivity_times_mean_free_path_along_worst_axis_1e-16_ohm_m2": null, "spin_polarisation_of_current_percent": 100}, "structure": {"cell": {"a": 7.323, "b": 8.092, "c": 10.322}, "sites": [["Ag", "4e", 0, 0.25, 0.6618], ["Cr", "4c", 0.25, 0.25, 0.25], ["U", "4a", 0, 0, 0], ["S", "8h", 0, 0.0478, 0.2574], ["S", "8i", 0.2429, 0.25, 0.012]], "relaxed_in": "r²SCAN", "starting_structure": "a calculated one from the Alexandria database"}, "ground_state": {"method": "r²SCAN", "program": "dft", "energy_above_hull_meV_per_atom": 27, "magnetic_order": "ferromagnetic"}, "notes_on_the_results": {"notes": ["The plasma frequency is 0.43 eV along b, 0.29 along a and 0.26 along c, with a root mean square of 0.33.", "The resistivity times λ is 409 × 10⁻¹⁶ Ω m² along b, 1000 along a and 1300 along c, with a harmonic mean of 710. A product of over 999 isn't given as a value, since it is only rough, and the k-mesh's noise can make it far too low.", "The mean plasma frequency is 0.33 eV for the majority spin and 0.00 eV for the minority spin, which add in squares. In these sums the two spins have 0.05 and 0.00 states per eV and atom. With one relaxation time, the current's spin polarisation is 100%, in favour of the majority spin.", "In this method it has few carriers, whose number rests on a slight overlap of the bands, so these figures are only rough.", "The remaining notes are on the crystal's structure and ground state.", "The gap depends on the magnetic order: on the k-points of the final runs in r²SCAN, an order with opposed spins at +19.6 meV per Cr or U atom has a gap of about 0.3 eV, where the given order has none.", "The ground state's bands, in r²SCAN, touch or overlap only slightly, and that functional can close a real gap.", "Spin–orbit coupling takes the ground state's density of states at the Fermi level from 0.06 to 0.09 per eV per atom."]}, "run_times": {"this_property": ["r²SCAN single point with band energies, 5 runs (14 atoms, 360 k-points, spin-polarised): from 89 s (bands at 54 k-points) to 3.5 min (bands at 298 k-points) on 16 vCPUs (Intel Xeon), summing to 12 min.", "BoltzTraP2, band interpolation and Boltzmann transport, 3 runs (14 atoms, 6 bands): from 3 s (54 irreducible k-points) to 3 s (298 irreducible k-points) on 4 vCPUs (Intel Xeon), summing to 9 s.", "Together these used 3.1 vCPU-hours."]}}